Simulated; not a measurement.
{"fragment": "SiF2N(CH3)2", "formula": "SiC2H6NF2", "face": "Mo₅Si₃(110)", "about": "Part of a network of reactions for the thermal atomic layer deposition of Mo5Si3 on itself. The slab was cut from the crystal at rev-vdW-DF2's lattice (a = 9.661, c = 4.905 Å), and is 6.8 Å thick, with its lowest 39% of atoms held and Si outermost. In rev-vdW-DF2 it had the lowest surface energy of 18 endings of 3 low-index faces that aren't polar, each in its smallest cell, at chemical potentials midway between those of the film's equilibria with its two neighbouring solids. In rev-vdW-DF2's tests of this slab with Cl, CO and an adatom, a finer k-mesh than the energies' moved an energy of adsorption by up to 0.01 eV (0.7%), a wider cell (where the site was the same) by 0.010 eV (0.5%), and more held layers by 0.11 eV (5.8%), where the percentages are of those energies' mean size.", "method": "Plane-wave PAW DFT. rev-vdW-DF2 made the structures and vibrations, from starts that learned potentials proposed, and r²SCAN+rVV10, optB88-vdW and RPBE are single points on those structures. optB88-vdW is close kin to rev-vdW-DF2, so their agreement shows little, and RPBE has no dispersion, so it binds large fragments too weakly. A star marks what is adsorbed. Each fragment is alone in its cell on a clean face, where a film that grows is crowded and rough. Energies are electronic, with no zero-point energy unless they say so. The slab is Mo30Si24, with its lowest 21 atoms held, in a cell of 1.01 nm² by 25 Å, with a dipole correction. Its k-mesh is 2×2 shifted for structures and 3×3 for energies, which are extrapolated from a Gaussian smearing of 0.2 eV. Each energy had a search for lower electronic states. rev-vdW-DF2's also tested for a magnet, and the other methods have spin only where it found one. Free molecules and solids were relaxed in rev-vdW-DF2 too, in cells and meshes of their own, and each method has one cutoff for them and the slab. Atoms count as bonded within 1.22 times the sum of their covalent radii plus 0.1 Å, and hollows of different stacking aren't told apart. Wavenumbers are with the slab held still, so by the reduced mass the stretch of a bond to one of its atoms is too low, by up to about half where that atom is much the lighter.", "search": "The learned potential PET-MAD relaxed 112 starts, which were made by docking it at random sites. It then tried 96 changes to the lowest. Another learned potential relaxed 144 more starts. DFT relaxed 5 of the proposed structures.", "known_errors": ["Against 9 binding energies of H, O and small molecules on Ru, Rh and Ir, derived from measurements, the mean absolute error was 0.33 eV (29% of the mean size) in rev-vdW-DF2, 0.49 (43%) in r²SCAN+rVV10, 0.33 (29%) in optB88-vdW and 0.29 (25%) in RPBE. In rev-vdW-DF2, all of them were too strong. RPBE's error is mostly that of NH₃ and two alkanes, which it binds too weakly or not at all. In rev-vdW-DF2, 7 differences between them of over 0.2 eV (0.61 on average) were 25% off, and 100% had the right sign. So rev-vdW-DF2 missed our pass mark (0.2 eV and 25%, with differences under 50% off and 85% right in sign). Trends between faces are barely tested. No measured case had a halogen, a precursor or a large ligand, or was on Mo or a compound.", "A random 75 early fragments were searched again, about three times as hard and from another seed. In rev-vdW-DF2 that found a state over 0.1 eV lower (3% of a mean formation energy) in 6 of them, by at most 0.8 eV. The larger ones among them had had about 50 to 65 starts on PET-MAD, where later ones have 112."], "first_starts_that_became_something_else_on_PET-MAD": {"SiFN(CH3)2* + F*": 7, "N(CH3)2* + SiF2*": 1}, "formation_energy_eV": {"reaction": "2 CH4(g) + NH3(g) + SiH4(g) + 2 HF(g) → SiF2N(CH3)2* + 5.5 H2(g)", "rev-vdW-DF2": -2.52, "r²SCAN+rVV10": -2.54, "optB88-vdW": -2.7, "RPBE": -0.53, "range": "2.17 eV, 105% of their mean size (0.18 eV without RPBE)", "signs": "agree"}, "in_rev-vdW-DF2": {"bonded": "N to 1 Mo; Si to 2 Mo", "bonds_to_the_slab_Å": {"N5–Mo(s)": [2.41], "Si10–Mo(s)": [2.45, 3.07]}, "own_bonds_Å": {"C1–N5": 1.49, "N5–C6": 1.49, "N5–Si10": 1.82, "Si10–F11": 1.63, "Si10–F12": 1.63}, "bader_charge_e": -0.26, "bader_charges_e": {"C1": 0.29, "N5": -1.35, "C6": 0.29, "Si10": 2.14, "F11": -0.87, "F12": -0.87}, "work_function_eV": {"clean": 4.92, "with_it": 4.71}, "d_band_centre_of_the_bonded_atoms_when_clean_eV": -0.32, "largest_move_of_a_slab_atom_Å": 0.33, "wavenumbers_cm-1": "35 68 100 158 175 185 209 236 267 295 323 341 348 413 486 614 773 804 890 1001 1068 1094 1132 1204 1382 1408 1417 1428 1437 1446 2907 2915 2971 2972 3005 3035", "poses_and_their_eV_above_it_on_the_structures_mesh": [["N to 1 Mo; Si to 2 Mo", 0.0], ["N to 1 Si; Si to 1 Mo and 1 Si", 0.07], ["Si to 2 Mo; F to 1 Mo", 0.4], ["N to 1 Mo; Si to 1 Si", 0.56]], "structure_Å": "C1 0.00 0.00 2.55; H2 -0.92 -0.60 2.60; H3 0.27 0.32 3.57; H4 0.81 -0.62 2.15; N5 -0.23 1.19 1.69; C6 -1.35 1.96 2.29; H7 -2.27 1.36 2.27; H8 -1.53 2.89 1.73; H9 -1.11 2.22 3.33; Si10 1.25 2.22 1.47; F11 1.08 3.35 2.62; F12 2.42 1.29 2.12; Mo(s) -0.45 0.85 -0.69; Mo(s) 1.45 2.87 -0.88"}, "run_times": ["a search for a fragment's poses with the learned potential PET-MAD (66 atoms): 785 s on 16 vCPUs (Intel Xeon).", "relaxations with a learned potential, and not DFT (66 atoms): 28 s on one shared H100.", "rev-vdW-DF2 relaxation of a slab, 6 runs (54 to 66 atoms): 20 to 166 s each on 16 vCPUs (AMD EPYC, Intel Xeon).", "rev-vdW-DF2 single point on a slab, with a search for lower electronic states, 4 runs (54 to 66 atoms): 17 to 349 s each on 16 vCPUs (AMD EPYC, Intel Xeon).", "r²SCAN+rVV10 single point on a slab, with a search for lower electronic states, 2 runs (54 to 66 atoms): 51 to 116 s each on 16 vCPUs (AMD EPYC, Intel Xeon).", "optB88-vdW single point on a slab, with a search for lower electronic states, 2 runs (54 to 66 atoms): 41 to 44 s each on 16 vCPUs (AMD EPYC, Intel Xeon).", "RPBE single point on a slab, with a search for lower electronic states, 2 runs (54 to 66 atoms): 41 to 63 s each on 16 vCPUs (AMD EPYC, Intel Xeon).", "rev-vdW-DF2 force constants of an adsorbate by finite differences in the DFT code, 2 runs (66 atoms): 486 to 571 s each on 16 vCPUs (AMD EPYC)."]}